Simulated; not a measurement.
{"formula": "Ba3TiO5", "space_group": "I4/mcm", "property": "orbital make-up of the electronic states", "method": {"name": "r²SCAN, with Löwdin's projections of the states", "program": "our DFT code", "known_error": "In our tests on 61 crystals, our DFT code and VASP agreed within 0.05 eV on a centre and 1 point on a share nine times in ten, but another choice of orbitals often changes a share by 10 to 60% of itself, and typically moves a centre by 0.1 eV, or by 0.3 for an early metal's d and 0.7 for a metal's p."}, "notes": ["Our DFT code projects the states on free atoms' orbitals, made orthogonal by Löwdin's method, and our own script averages over energy, so counts and shares are approximate.", "A shell's centre is the mean energy of the middle 80% of its filled states, over all its element's atoms, and its marks are the means around their 10% and 90% points. Its count includes its share of the bonds, so a formally empty shell has one too.", "What a shell has below the lowest energy that is counted, as in the 2s bands of N, O and F, is left out, so its count can be short.", "Energies are from the valence-band top, and states are counted down to −12 eV, or −17 for Ba 5p. A shell may have gaps between its marks, so its centre is a mean and needn't be a level. Weight in a distant band can pull a mark far out, and the centre too.", "The shares of the highest filled and the lowest empty state are means over any states that are degenerate with them. Those within 0.3 eV can differ, since a flatter band nearby can outweigh that state.", "The rest of the states lies in shells that aren't named, such as most elements' outer s, or in no orbital, as between the atoms. Most metals' empty p shells aren't projected on, so their neighbours' counts and shares take in part of that weight.", "The empty d shell of Ba is projected on for the shares, and not for the counts.", "The d shell of Ba is wide enough to take in part of the neighbours' states, so its weight in the filled states can be too high.", "These states are calculated without spin–orbit coupling, which would split Ba 5p.", "The remaining notes are on the crystal's structure and ground state.", "In a wide-gap oxide of Ti, V, Nb, Ta, Mo or W, the gap in r²SCAN is typically 0 to 15% below the measured edge of absorption, by our tests."], "structure": {"cell": {"a": 7.31, "c": 11.894}, "sites": [["Ba", "4a", 0, 0, 0.25], ["Ba", "8h", 0.1799, 0.6799, 0], ["Ti", "4b", 0, 0.5, 0.25], ["O", "4c", 0, 0, 0], ["O", "16l", 0.1391, 0.6391, 0.3427]], "relaxed_in": "r²SCAN", "starting_structure": "a calculated one from the Materials Project"}, "values": {"filled_shells": {"Ba 5p": {"electrons_per_atom": 5.9, "centre_eV": -11.58, "lower_mark_eV": -12.1, "upper_mark_eV": -10.6}, "Ti 3d": {"electrons_per_atom": 2.2, "centre_eV": -3.39, "lower_mark_eV": -3.8, "upper_mark_eV": -2.8}, "O 2p": {"electrons_per_atom": 5.2, "centre_eV": -2.41, "lower_mark_eV": -3.6, "upper_mark_eV": -0.6}}, "shares_within_0.3_eV_of_the_valence_band_top_percent": {"O 2p": 87, "Ba 5d": 6, "the rest": 7}, "shares_within_0.3_eV_of_the_conduction_band_bottom_percent": {"Ba 5d": 60, "Ti 3d": 29, "O 2p": 7, "the rest": 5}, "shares_of_the_highest_filled_state_percent": {"O 2p": 89, "Ba 5d": 3, "the rest": 7}, "shares_of_the_lowest_empty_state_percent": {"Ba 5d": 63, "Ti 3d": 24, "O 2p": 5, "the rest": 8}}, "ground_state": {"method": "r²SCAN", "program": "our DFT code", "energy_above_hull_meV_per_atom": 0, "magnetic_order": "none"}, "notes_on_the_results": {"notes": ["The highest energy at which Ba 5p holds most of the states is −10.73 eV, and the next band begins 6.75 eV above that."]}, "run_times": {"this_property": ["Our DFT code, r²SCAN single point with density of states, 2 runs (18 atoms, 5×5×5 k-mesh, 10×10×10 k-mesh for the density of states): 15 to 38 s each on 16 vCPUs.", "Of these, the runs added for the analysis of the shells used 10 vCPU-minutes.", "Of these, the runs added for the analysis of the band edges used 4.0 vCPU-minutes."]}}